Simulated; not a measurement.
{"formula": "BiSc3(BO3)4", "space_group": "R32", "property": "spin–orbit splittings at the band edges", "method": {"name": "r²SCAN with spin–orbit coupling", "program": "dft", "known_error": "In our tests on 11 semiconductors with no atom heavier than tellurium, r²SCAN's split-off energies were typically 5% under the measured ones (in Carrier and Wei, arXiv:cond-mat/0403409), while its gaps are usually too narrow, and its spin splittings have had only one test against measurement (Sakano et al., arXiv:1205.3005)."}, "notes": ["The bands, and so the gap, were made self-consistent with spin–orbit coupling, with no atom moved.", "Coordinates of k are in the reciprocal axes of the conventional cell.", "The remaining notes are on the crystal's structure and ground state.", "With spin–orbit coupling a gap in r²SCAN is usually too narrow, so it needn't be nearer the real one than the gap without."], "structure": {"cell": {"a": 9.813, "c": 7.91}, "sites": [["Bi", "3a", 0, 0, 0], ["Sc", "9d", 0.5478, 0, 0], ["B", "3b", 0, 0, 0.5], ["B", "9e", 0.4525, 0, 0.5], ["O", "9e", 0.5921, 0, 0.5], ["O", "9e", 0.8597, 0, 0.5], ["O", "18f", 0.019, 0.2108, 0.179]], "relaxed_in": "r²SCAN", "starting_structure": "a calculated one from the Alexandria database"}, "values": {"r²SCAN_gap_without_the_coupling_eV": 4.32, "r²SCAN_gap_with_the_coupling_eV": 3.28, "valence_top_at": "zone-boundary point k = (0, 1, 0.5)", "conduction_bottom_at": "near k = (0, 1, 0.06)", "valence_spin_splitting_meV": 0, "valence_spin_splitting_coefficient_α_eV_Å": "under 0.05", "conduction_spin_splitting_meV": 150}, "ground_state": {"method": "r²SCAN", "program": "dft", "energy_above_hull_meV_per_atom": 0, "magnetic_order": "none"}, "notes_on_the_results": {"notes": ["Without the coupling, the conduction edge at the zone-boundary point k = (0.5, 0.5, 0) has three levels within 782 meV. With it, the second pair of levels there lies 1.55 eV higher than the first, and the third 1.75 eV higher. The closest fit to one threefold level has a split-off energy of 1.54 eV. That doesn't count as a value, since levels so far apart may be unrelated, and fit by chance.", "Without the coupling, the valence edge isn't a threefold level that lies clear of the other bands, so it gets no split-off energy.", "Spins at the valence edge: the band's two branches lie within 1 meV of each other. Near the zone-boundary point k = (0, 1, 0.5) they have no splitting that is linear in k, or one with a coefficient under 0.05 eV Å. The fit gives about 0.008, which is too small to be resolved here.", "Spins at the conduction edge: the band's two branches lie 150 meV apart, with their spins along [0 0 1]. The edge is a valley away from the k-points at which time reversal makes them meet, so it has no linear coefficient. Of such points the band comes nearest to the edge at the zone-boundary point k = (0.5, 0.5, 0), 94 meV higher, near which its branches part by 2αk, with α of 0.43 eV Å roughly along [1 −1 −3], 0.19 roughly along [2 −2 3], and next to nothing at right angles to both.", "The remaining notes are on the crystal's structure and ground state.", "Without spin–orbit coupling, a wide gap in r²SCAN of an oxide of Bi is typically within about 10% of the measured edge of absorption."]}, "run_times": {"this_property": ["r²SCAN+SOC single point with band energies (20 atoms, 54 k-points, with a search for the band edges over many further k-points): 44 s on 16 vCPUs (AMD EPYC)."]}}